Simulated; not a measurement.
{"formula": "Sc4Pd2CuAg", "space_group": "R-3m", "property": "plasma frequency and Fermi velocity", "method": {"name": "r²SCAN", "program": "The DFT code and BoltzTraP2 26.3.1", "known_error": "In our tests on 28 metals, its plasma frequencies missed the measured ones by 13% in the median and were mostly too high, most of all in the magnets Fe and FeSn, at 1.7 and 2.6 times the measured."}, "notes": ["BoltzTraP2 interpolated the bands from 1030 irreducible k-points. The sums over the Fermi surface are at 300 K, without spin–orbit coupling. The plasma frequency is Drude's, unscreened. All electrons are taken to have one mean free path λ, which isn't calculated. Correlations that make electrons heavier are left out."], "values": {"plasma_frequency_eV": 5.36, "rms_fermi_velocity_1e5_m_per_s": 5.36, "resistivity_times_mean_free_path_1e-16_ohm_m2": 9.6, "lowest_plasma_frequency_eV": 5.33, "highest_plasma_frequency_eV": 5.4, "resistivity_times_mean_free_path_along_best_axis_1e-16_ohm_m2": 9.6, "resistivity_times_mean_free_path_along_worst_axis_1e-16_ohm_m2": 9.61}, "structure": {"cell": {"a": 4.68, "c": 22.936}, "sites": [["Sc", "6c", 0, 0, 0.1215], ["Sc", "6c", 0, 0, 0.3718], ["Pd", "6c", 0, 0, 0.2491], ["Cu", "3a", 0, 0, 0], ["Ag", "3b", 0, 0, 0.5]], "relaxed_in": "r²SCAN", "starting_structure": "a calculated one from the Alexandria database"}, "ground_state": {"method": "r²SCAN", "program": "dft", "energy_above_hull_meV_per_atom": 9, "magnetic_order": "none"}, "notes_on_the_results": {"notes": ["The plasma frequency is 5.33 eV in the ab plane and 5.40 along c, with a root mean square of 5.36. On their own k-mesh, these sums have 0.69 states per eV and atom at the Fermi level.", "The resistivity times λ is 9.60 × 10⁻¹⁶ Ω m² in the ab plane and 9.61 along c, with a harmonic mean of 9.60."]}, "run_times": {"this_property": ["r²SCAN single point with band energies, 2 runs (8 atoms, 338 k-points): 17 s (bands at 58 k-points) and 24 s (bands at 144 k-points) on 4 vCPUs (AMD EPYC).", "r²SCAN single point with band energies, 5 runs (8 atoms, 338 k-points): from 13 s (bands at 320 k-points) to 22 s (bands at 1,030 k-points) on 16 vCPUs (AMD EPYC), summing to 82 s.", "BoltzTraP2, band interpolation and Boltzmann transport, 4 runs (8 atoms, 6 bands): from 6 s (58 irreducible k-points) to 9 s (1,030 irreducible k-points) on 4 vCPUs (AMD EPYC), summing to 28 s.", "Together these used 26 vCPU-minutes."]}}